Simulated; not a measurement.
{"formula": "C14H16N2O6Zn", "space_group": "P2_1/c", "property": "electric field gradients and quadrupole couplings", "method": {"name": "r²SCAN+rVV10", "program": "dft", "known_error": "In our tests on 74 crystals, 83 quadrupole couplings of various elements lay typically 10% from the measured ones, and within 25% four times in five, though small ones can be far off."}, "notes": ["The gradients are for atoms at rest. Vzz is the tensor's principal value of largest size. A coupling is the size of eQVzz/h, for the isotope's tabulated quadrupole moment Q (Stone, IAEA, INDC(NDS)-0833, 2021). A site's number counts its element's sites in the structure's order.", "Our tests had no ²H, and no ¹⁴N in a molecule. Where water or a CH₃, NH₃ or NH₄ group turns, a measured coupling is an average, and can be far smaller.", "The remaining notes are on the crystal's structure and ground state.", "The gap in r²SCAN+rVV10 is typically 20 to 30% too narrow, by our tests."], "caution": "Some of these results are doubtful; see the notes after them.", "values": {"sites": {"N": {"Vzz_1e21_V_per_m2": -7.26, "asymmetry": 0.24, "Vzz_axis": "at 58° to its shortest bond (to C)", "isotope": "14N", "quadrupole_coupling_size_MHz": 3.59, "highest_NQR_line_MHz": 2.9}, "H1": {"Vzz_1e21_V_per_m2": 3.35, "asymmetry": 0.09, "isotope": "2H", "quadrupole_coupling_size_MHz": 0.231, "highest_NQR_line_MHz": 0.179}, "H2": {"Vzz_1e21_V_per_m2": 3.24, "asymmetry": 0.1, "isotope": "2H", "quadrupole_coupling_size_MHz": 0.224, "highest_NQR_line_MHz": 0.173}, "H3": {"Vzz_1e21_V_per_m2": 2.83, "asymmetry": 0.07, "isotope": "2H", "quadrupole_coupling_size_MHz": 0.196, "highest_NQR_line_MHz": 0.151}, "H4": {"Vzz_1e21_V_per_m2": 2.67, "asymmetry": 0.02, "isotope": "2H", "quadrupole_coupling_size_MHz": 0.184, "highest_NQR_line_MHz": 0.139}, "H5": {"Vzz_1e21_V_per_m2": 2.77, "asymmetry": 0.04, "isotope": "2H", "quadrupole_coupling_size_MHz": 0.191, "highest_NQR_line_MHz": 0.146}, "H6": {"Vzz_1e21_V_per_m2": 2.74, "asymmetry": 0.04, "isotope": "2H", "quadrupole_coupling_size_MHz": 0.19, "highest_NQR_line_MHz": 0.144}, "H7": {"Vzz_1e21_V_per_m2": 2.8, "asymmetry": 0.08, "isotope": "2H", "quadrupole_coupling_size_MHz": 0.193, "highest_NQR_line_MHz": 0.149}, "H8": {"Vzz_1e21_V_per_m2": 2.88, "asymmetry": 0.05, "isotope": "2H", "quadrupole_coupling_size_MHz": 0.199, "highest_NQR_line_MHz": 0.152}, "Zn": {"Vzz_1e21_V_per_m2": -3.32, "asymmetry": 0.14, "isotope": "67Zn", "quadrupole_coupling_size_MHz": 9.8, "highest_NQR_line_MHz": 2.93}, "C1": {"Vzz_1e21_V_per_m2": 3.84, "asymmetry": 0.29}, "C2": {"Vzz_1e21_V_per_m2": -0.86, "asymmetry": 0.64}, "C3": {"Vzz_1e21_V_per_m2": 3.07, "asymmetry": 0.78}, "C4": {"Vzz_1e21_V_per_m2": 3.96, "asymmetry": 0.13}, "C5": {"Vzz_1e21_V_per_m2": 2.79, "asymmetry": 0.78}, "C6": {"Vzz_1e21_V_per_m2": 2.8, "asymmetry": 0.4}, "C7": {"Vzz_1e21_V_per_m2": 2.97, "asymmetry": 0.12}, "O1": {"Vzz_1e21_V_per_m2": -12.4, "asymmetry": 0.85, "isotope": "17O", "quadrupole_coupling_size_MHz": 7.69, "highest_NQR_line_MHz": 2.09}, "O2": {"Vzz_1e21_V_per_m2": -12.3, "asymmetry": 0.62, "isotope": "17O", "quadrupole_coupling_size_MHz": 7.64, "highest_NQR_line_MHz": 2.15}, "O3": {"Vzz_1e21_V_per_m2": -12.1, "asymmetry": 0.67, "isotope": "17O", "quadrupole_coupling_size_MHz": 7.49, "highest_NQR_line_MHz": 2.09}}}, "structure": {"cell": {"a": 9.093, "b": 8.438, "c": 11.065, "beta": 125}, "sites": [["N", "4e", 0.2578, 0.0678, 0.0546], ["H", "4e", 0.0181, 0.1543, 0.1997], ["H", "4e", 0.0918, -0.0132, 0.2865], ["H", "4e", 0.1475, 0.1762, 0.854], ["H", "4e", 0.1727, 0.0424, 0.6396], ["H", "4e", 0.2796, 0.7056, 0.3432], ["H", "4e", 0.2992, 0.0432, 0.5646], ["H", "4e", 0.389, 0.535, 0.76], ["H", "4e", 0.4395, 0.227, 0.4117], ["Zn", "2a", 0, 0, 0], ["C", "4e", 0.1449, 0.6684, 0.024], ["C", "4e", 0.2599, 0.5299, 0.1229], ["C", "4e", 0.2717, 0.1518, 0.9594], ["C", "4e", 0.4093, 0.6669, 0.3714], ["C", "4e", 0.4077, 0.0331, 0.1866], ["C", "4e", 0.4219, 0.5789, 0.2708], ["C", "4e", 0.4356, 0.2047, -0.0073], ["O", "4e", 0.0932, 0.0612, 0.2186], ["O", "4e", 0.0987, 0.6689, 0.8923], ["O", "4e", 0.1008, 0.7287, 0.5797]], "relaxed_in": "r²SCAN+rVV10", "starting_structure": "a measured one from the Crystallography Open Database"}, "ground_state": {"method": "r²SCAN+rVV10", "program": "dft", "energy_above_hull_meV_per_atom": 144, "magnetic_order": "none"}, "notes_on_the_results": {"notes": ["By Löwdin's projections, N's p orbital along the axis of Vzz holds 1.59 electrons, and the two across it 1.19 each on average. These counts move charge from anions to cations, so they compare only between sites with like neighbours, and to about 0.03 electron. In our tests such counts followed large changes of a gradient, but not always those of about 10%.", "Where the asymmetry is near 1, Vzz's sign and axis say little.", "The remaining notes are on the crystal's structure and ground state.", "Its volume ends 5% smaller than in the measured structure from which it began. The calculation leaves out thermal and zero-point expansion."]}, "run_times": {"this_property": ["r²SCAN+rVV10 single point with electric field gradients (78 atoms, 60 k-points): 27 s on 16 vCPUs (AMD EPYC).", "r²SCAN+rVV10 single point (78 atoms, 60 k-points): 60 s on 16 vCPUs (AMD EPYC).", "Together these used 23 vCPU-minutes."]}}